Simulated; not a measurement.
{"film": "amorphous InGaZnO₄ of low density (5.24 g/cm³)", "defect": "two H in an oxygen vacancy", "method": "Plane-wave PAW DFT in VASP 6.6.1, with the potentials In_d, Ga_d_GW, Zn, O and H, at 450 eV, in a periodic amorphous cell of about 72 metal atoms, made self-consistent at the one k-point (¼, ¼, ¼). Each run begins with a rough one in PBEsol, which in a charged cell gives a BRMIX warning, as it starts from neutral atoms. Every run is a single point at a structure that r²SCAN relaxed in our DFT code, in a cell that a learned potential had quenched. A defect's structure is a minimum from a search about one site. It needn't be the lowest there, nor its charge the stable one. The cell has one defect for about 100 O, and a uniform background cancels any charge. Its O are matched to the perfect film's by the least movement, which also names any vacant site, and a distance from the defect is from the nearest of that site and its H. r²SCAN and LAK are meta-GGAs, and HSE06 is a screened hybrid. A shift is a core electron's binding energy, as XPS sees it, less its element's mean in the perfect cell. An initial-state shift has no hole, and is that of the depth of r²SCAN's 1s level, for the metals too. A shift with the hole comes from the cost in total energy of taking an electron from one atom's O 1s, In 3d, Ga 2p or Zn 2p shell and out of the cell, while the valence electrons relax, without spin, and the atoms and the other core electrons are held. That cost less the 1s level's depth is set against its mean over eight O, or two atoms of that metal, drawn at random from the perfect cell, and the difference is added to the initial-state shift. A defect's cell is aligned with the perfect one on the levels of the half of the atoms that lie furthest from the defect. The atoms described are any hydroxyl's O, the nearest metal to any H on metal and, where electrons are trapped, the nearby metal or pair of metals whose spheres gain most s electrons in r²SCAN. Beside an H, those must also match the metals that hold the electrons in our DFT code. If that leaves no O or no metal, the most changed one is added, which is that within 4 Å whose 1s level the defect moves most, up or down. In, Ga and Zn count as bonded to O within 2.65, 2.35 and 2.5 Å, and to H within 2.45, 2.2 and 2.25, and H to O within 1.3.", "film's_making": "The film is modelled by 8 cubic, periodic and stoichiometric cells of 168 atoms, with no surface and no hydrogen of their own. A learned potential cooled each from a melt, at 10 K/ps from 1,900 to 700 K, in a swollen box that it then released, which left it less dense, with wider voids. r²SCAN relaxed the cells to zero pressure, though a cube keeps a shear stress of about 1 GPa, and aged them: it put a vacancy (neutral, and +2) or a proton at each O, or a hydride beside each metal atom, relaxed, undid that and relaxed again, and kept any form that was over 0.04 eV lower with no O–O or metal–metal bond. A wider search can still find lower ones. A sputtered or ALD film isn't made so, and its structure may differ.", "known_errors": "An initial-state shift can have the wrong sign beside a defect: in our first 450 or so defects, r²SCAN's hole added 0.4 to 1.0 eV at a hydroxyl, and took 0.3 to 1.0 eV from a metal with trapped electrons, 0.2 ± 0.1 from a hydride's metal and 0.1 ± 0.2 from an O beside a vacancy. Beside a charged defect that was alone, with no free carriers, the shifts would be roughly 0.2 eV higher for each positive charge and lower for each negative one, which can be 100% of them, and that isn't added. The few drawn atoms leave the zero of the shifts with a hole unsure by about 0.04 eV, or 8% of a shift of 0.5 eV. In five defects' cells, a cutoff of 600 eV or four k-points moved r²SCAN's shifts by at most 0.01 eV, or 2% of their mean size. Between gases, such shifts were within about 5% of those of PySCF with all electrons, though each metal had only two or three gases. No larger cell was tried, and no second code has repeated a film.", "lab_check": "Against hydroxyls' measured O 1s shifts in eight crystalline hydroxides and oxyhydroxides, r²SCAN's were 14% (0.16 eV) off on average, mostly too small, which passes our bar of 25%. LAK's and HSE06's were 12% off. In amorphous InGaZnO₄, ZnGa₂O₄ and ZnAl₂O₄, seven separations of O 1s from a metal's line, less the same in that metal's own oxide, were 92% (0.23 eV) off in r²SCAN, which misses that bar, though the sources themselves scatter by 0.1 to 0.3 eV. The shifts of metal–metal bonds in GaSe and InSe had the right sign and were 33% too small, but are too few for a test. No shift at a vacancy or a hydride was checked.", "series": "XPS shifts: pairs of H in oxygen vacancies in amorphous InGaZnO₄ of low density (5.24 g/cm³)", "cell": {"name": "cell 5, site 151", "atoms_with_no_defect": "In24 Ga24 Zn24 O96", "side_Å": 13.19, "film's_density_g/cm³": 5.24}, "charge": "0", "hydrogen_is": "two H on metals", "metals_about_the_vacant_site_in_the_perfect_film": "Ga2Zn", "atoms_within_4_Å_of_the_defect_or_described_below,_by_their_numbers_in_this_cell,_xyz_in_Å": "the vacant site: -0.61 -0.22 -0.19; H 167: 0.00 0.00 0.00; H 168: -2.17 -0.84 0.12; Ga 25: -2.55 -0.03 -1.15; Ga 42: 0.07 0.28 1.56; Zn 70: 0.78 0.15 -1.74; In 23: -3.51 -0.37 2.32; O 79: -2.80 -2.33 2.28; O 94: -0.15 1.82 -2.07; O 111: -4.25 -0.52 -1.72; O 157: -0.62 2.32 1.52; O 131: 1.81 1.00 1.95; O 76: -2.74 1.76 -0.92; O 108: 0.80 -1.45 2.33; O 96: -1.37 -0.04 2.81; O 100: 0.70 -1.61 -2.44; Ga 47: -2.90 -3.59 0.97; O 102: -1.09 -3.60 0.39; O 137: -2.06 -0.80 -2.85; O 153: 2.46 0.98 -1.44; O 163: 2.69 -1.56 0.00; O 159: -3.85 -3.46 -0.59; O 74: -5.29 -0.29 1.10; In 15: -3.58 -2.56 -2.40; In 10: -1.16 3.10 -0.56; In 9: 3.28 0.74 0.40; O 81: -3.61 1.79 2.20; Ga 44: -0.74 -1.97 -3.49; Ga 29: -5.76 -0.15 -0.72; In 22: -0.88 -2.15 3.43; In 12: 1.38 3.24 1.51; In 8: 2.05 -2.86 -1.53; In 4: 1.80 2.93 -1.81", "atoms": [{"line": "O 1s of atom 111", "is": "the most changed O within 4 Å", "neighbours_(and_how_many_O_each_metal_has)": "Ga at 1.85 Å (4 O), Ga at 1.85 Å (3 O), In at 2.25 Å (6 O), In at 2.47 Å (6 O)", "from_the_defect_Å": 2.79, "in_the_perfect_film": "Ga at 1.85 Å (4 O), Ga at 1.88 Å (4 O), In at 2.17 Å (6 O)", "moved_from_there_Å": 1.2, "initial-state_shift_in_r²SCAN_eV": -0.07, "of_which_the_change_from_the_perfect_film_eV": -0.27, "shift_with_the_hole_eV": {"r²SCAN": 0.09, "LAK": 0.1, "HSE06": 0.13}}, {"line": "Ga 2p of atom 42", "is": "the nearest metal to an H on metal", "neighbours": "O at 1.92, 1.93, 2.03 and 2.15 Å; H at 1.59 Å; nearest metal Zn at 2.95 Å", "from_the_defect_Å": 1.59, "in_the_perfect_film": "O at 1.84, 1.93, 1.93, 2.06 and 2.13 Å; nearest metal Zn at 2.94 Å", "moved_from_there_Å": 0.18, "initial-state_shift_in_r²SCAN_eV": 0.57, "of_which_the_change_from_the_perfect_film_eV": 0.11, "shift_with_the_hole_eV": {"r²SCAN": 0.28, "LAK": 0.35, "HSE06": 0.28}}, {"line": "Ga 2p of atom 25", "is": "the nearest metal to an H on metal", "neighbours": "O at 1.82, 1.85 and 1.93 Å; H at 1.55 Å; nearest metal In at 3.00 Å", "from_the_defect_Å": 1.55, "in_the_perfect_film": "O at 1.81, 1.84, 1.85 and 1.91 Å; nearest metal Zn at 2.95 Å", "moved_from_there_Å": 0.4, "initial-state_shift_in_r²SCAN_eV": 0.42, "of_which_the_change_from_the_perfect_film_eV": 0.12, "shift_with_the_hole_eV": {"r²SCAN": 0.26, "LAK": 0.28, "HSE06": 0.24}}], "other_atoms_within_4_Å": {"columns": "the atom (and its neighbours), its distance from the defect in Å, its initial-state shift in r²SCAN, and the change in that from the perfect film, in eV", "rows": ["Zn 70 (3 O and 1 H, was 4 O) 1.91 0.42 0.61", "In 23 (5 O) 2.62 0.38 0.04", "O 79 (In2Ga) 2.70 -0.09 -0.08", "O 94 (In2Zn2) 2.76 -0.20 0.17", "O 157 (In2GaZn) 2.84 0.05 0.04", "O 131 (In3Ga) 2.85 0.32 -0.03", "O 76 (In2Ga) 2.86 0.14 0.11", "O 108 (In3Ga) 2.86 -0.05 -0.02", "O 96 (In2GaZn) 2.92 0.53 -0.06", "O 100 (InGaZn) 2.95 0.47 0.22", "Ga 47 (4 O) 2.96 0.03 0.00", "O 102 (InGa2) 2.97 0.20 0.12", "O 137 (In2Ga2) 2.98 0.46 -0.16", "O 153 (In2Zn) 3.02 -0.59 0.03", "O 163 (In3Zn) 3.11 -0.09 0.04", "O 159 (InGaZn) 3.19 -0.09 0.08", "O 74 (InGa2) 3.31 0.33 0.10", "In 15 (6 O) 3.36 0.14 -0.03", "In 10 (6 O) 3.36 -0.40 0.00", "In 9 (5 O) 3.39 -0.04 0.07", "O 81 (InGaZn, was In2GaZn) 3.65 0.35 -0.08", "Ga 44 (4 O) 3.74 0.25 -0.01", "Ga 29 (4 O) 3.75 -0.15 -0.19", "In 22 (6 O, was 5 O) 3.79 0.04 -0.01", "In 12 (6 O) 3.83 -0.05 0.02", "In 8 (4 O) 3.84 0.34 0.03", "In 4 (5 O) 3.88 -0.46 0.05"]}, "initial-state_shifts_in_r²SCAN_of_the_cell's_95_O": {"mean_change_from_the_perfect_film_of_the_16_within_4_Å_eV": 0.01, "greatest_eV": {"here": 1.03, "at_the_same_sites_in_the_perfect_film": 1.01}, "number_over_+0.8_eV": {"here": 2, "at_the_same_sites_in_the_perfect_film": 1}}, "mean_seconds_for_one_hole_on_16_vCPUs,_with_the_last_two_starting_from_r²SCAN's_orbitals": {"the start in PBEsol": 315, "r²SCAN": 500, "LAK": 565, "HSE06": 3224}, "run_times": ["r²SCAN ground state, with core levels and field gradients, in VASP, 2 runs (168 to 169 atoms): 764 to 902 s each on 16 vCPUs (AMD EPYC, Intel Xeon).", "single points with a core hole in r²SCAN, then LAK, then HSE06, in VASP, 3 runs (169 atoms): 3,975 to 5,496 s each on 16 vCPUs (AMD EPYC).", "LAK ground state, with core levels and field gradients, in VASP (169 atoms): 839 s on 16 vCPUs (AMD EPYC).", "HSE06 ground state, with core levels and field gradients, in VASP (169 atoms): 3,918 s on 16 vCPUs (AMD EPYC)."]}